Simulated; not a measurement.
{"title": "Pb in place of Si, by its depth in H-covered Si(001)-2×1, strained by −3.0% in its plane", "sort": "surface segregation", "process": "epitaxy on Si from the vapour, or its doping, pretreatment or contamination", "equation": "Pb (deep) + Si (shallow) → Pb (shallow) + Si (deep)", "surface": "H-covered Si(001)-2×1, strained by −3.0% in its plane: rows of dimers, eight to a cell. Each dangling bond bears H.", "series": [{"series": "surface segregation, as the dopant changes (crystal: Si; face: (001)-2×1; cover: H; strain: strained by −3.0% in its plane)", "what_changes": "the dopant", "here": "Pb"}, {"series": "surface segregation, as the strain changes (dopant: Pb; crystal: Si; face: (001)-2×1; cover: H)", "what_changes": "the strain", "here": "strained by −3.0% in its plane"}, {"series": "surface segregation, as the cover changes (dopant: Pb; crystal: Si; face: (001)-2×1; strain: strained by −3.0% in its plane)", "what_changes": "the cover", "here": "H"}], "method": {"slab": "The slab has 14 atomic layers, and was built, before its strain, at the bulk's r²SCAN+rVV10 lattice constants. Its lowest two layers are held, as is the underside's ending of H. The top's reconstruction and cover were chosen, and weren't tested against others. The dopant was relaxed from the lattice's sites. No other form, such as an interstitial, was searched for. For this record DFT relaxed all but the 64 held atoms of the slab's 272 (PbSi₂₂₃H₄₈), in a periodic cell of 14.91 by 14.91 Å at 90° (2.22 nm²) that is 32.5 Å high. Any DFT that went into making the slab beforehand, as for its lattice constants, was done in our DFT code, another plane-wave PAW code.", "dft": "Plane-wave PAW DFT in VASP 6.6.1, with a cutoff of 500 eV, the single k-point (0.25, 0.25), Gaussian smearing of 0.02 eV and a dipole correction. The PAW datasets are VASP's H_GW, Pb_d_GW and Si, whose projectors are applied in real space on slabs. Structures were converged on r²SCAN+rVV10's own forces, to 0.03 eV/Å unless a doubt says otherwise, by our optimiser, in which a learned potential only chooses the next point. Each energy is then a single point from a fresh start, with its total moment held at a whole number. Where a closed shell on a slab had orbitals that polarise easily, or a narrow gap, a start with opposed moments was tried too, and a triplet if that won, if the gap was narrow or, in r²SCAN+rVV10, if one atom had filled and empty levels close together. A molecule with a small gap was tried at other total moments. Other methods began from r²SCAN+rVV10's moments, and on a slab kept an open shell's total. The lowest state is given, and that search can miss a lower one. The values in HSE06-D3(BJ), rev-vdW-DF2 and RPBE are such single points on r²SCAN+rVV10's structures, and not those methods' own minima or saddles. RPBE has no dispersion term, so can put a state that dispersion binds, as it does a large adsorbed molecule, far too high. Short launches in RPBE start each run, seed its spins, and print the charges of r²SCAN+rVV10's orbitals, which they then hold still. Their energies and forces, of which VASP can warn, aren't used.", "search": "Each slab was relaxed by DFT from the built lattice, with no search for rebuilt forms, so a lower form may exist."}, "known_errors": ["This sort of step missed our check against measurements. Against 6 measured segregation enthalpies on Si(001) and Ge(001), r²SCAN+rVV10 was off by 0.29 eV on average (53% of their mean size), and too low in 4. On the same structures the error was 0.30 eV (53%) in HSE06-D3(BJ), 0.26 eV (47%) in rev-vdW-DF2, 0.28 eV (51%) in RPBE. Of 9 differences over 0.3 eV between those cases, r²SCAN+rVV10 had the right sign in 8, and was off by 0.39 eV (72%) on average. The references are all one laboratory's, from growth that may not have reached equilibrium, and no compound was checked. These checks, and any counts of repeated searches, are from calculations in our DFT code, another code. On our DFT code's structures for 81 cases, VASP's barriers and energies differed from that code's by a mean 0.016 eV in r²SCAN+rVV10 (1.4% of their mean size), by 0.009 eV or less in HSE06-D3(BJ) and RPBE (under 1%), and by 0.031 eV in rev-vdW-DF2 (3%). In the 38 quickest of 64 cases that were repeated whole, r²SCAN+rVV10's values differed by a median 0.013 eV (1%). But three of those searches ended with another path or site, and had values up to fourfold, or 1.5 eV, apart.", "In our DFT code, a finer k-mesh moved barriers and reaction energies by under 0.01 eV on average (under 1%), and by 0.17 eV at most.", "Segregation energies can depend more on the k-mesh than that average, where the dopant gives a carrier. A dopant can also give its carrier to the surface's own states, and its energy then needn't have levelled off by the deep reference's layer. Those tests were in our DFT code.", "Energies are electronic ones, extrapolated to no smearing, with no zero-point, thermal or entropy terms and no spin–orbit coupling. They hold for this slab and coverage, and the slab's size wasn't varied for this case."], "values": [{"quantity": "segregation energy to the top atomic layer", "definition": "The neutral slab's energy with the Pb atom there, less that with it in the ninth atomic layer, so it's negative where the shallower site is favoured. There is one Pb atom to 222 Å² of the face, so neither state is the dilute bulk's. In a covered site the Pb atom starts bonded to that site's H.", "eV": {"r²SCAN+rVV10": -0.27, "HSE06-D3(BJ)": -0.18, "rev-vdW-DF2": -0.32, "RPBE": -0.35}, "agreement": "The slab's 3 methods with dispersion agree on the sign, and span 0.14 eV, or 52% of r²SCAN+rVV10's value. RPBE, without dispersion, has the same sign as r²SCAN+rVV10."}, {"quantity": "segregation energy to the second atomic layer", "definition": "As for the value before, at this site.", "eV": {"r²SCAN+rVV10": -0.28, "HSE06-D3(BJ)": -0.2, "rev-vdW-DF2": -0.3, "RPBE": -0.29}, "agreement": "The slab's 3 methods with dispersion agree on the sign, and span 0.10 eV, or 36% of r²SCAN+rVV10's value. RPBE, without dispersion, has the same sign as r²SCAN+rVV10."}, {"quantity": "segregation energy to the third atomic layer (between the dimer rows)", "definition": "As for the value before, at this site.", "eV": {"r²SCAN+rVV10": -0.27, "HSE06-D3(BJ)": -0.24, "rev-vdW-DF2": -0.26, "RPBE": -0.28}, "agreement": "The slab's 3 methods with dispersion agree on the sign, and span 0.03 eV, or 11% of r²SCAN+rVV10's value. RPBE, without dispersion, has the same sign as r²SCAN+rVV10."}, {"quantity": "segregation energy to the third atomic layer (under a dimer row)", "definition": "As for the value before, at this site.", "eV": {"r²SCAN+rVV10": -0.02, "HSE06-D3(BJ)": 0.05, "rev-vdW-DF2": -0.04, "RPBE": -0.03}, "agreement": "The slab's 3 methods with dispersion disagree on the sign, and span 0.09 eV."}, {"quantity": "segregation energy to the fourth atomic layer (between the dimer rows)", "definition": "As for the value before, at this site.", "eV": {"r²SCAN+rVV10": -0.26, "HSE06-D3(BJ)": -0.24, "rev-vdW-DF2": -0.24, "RPBE": -0.26}, "agreement": "The slab's 3 methods with dispersion agree on the sign, and span 0.02 eV, or 8% of r²SCAN+rVV10's value. RPBE, without dispersion, has the same sign as r²SCAN+rVV10."}, {"quantity": "segregation energy to the fourth atomic layer (under a dimer row)", "definition": "As for the value before, at this site.", "eV": {"r²SCAN+rVV10": 0.18, "HSE06-D3(BJ)": 0.2, "rev-vdW-DF2": 0.16, "RPBE": 0.15}, "agreement": "The slab's 3 methods with dispersion agree on the sign, and span 0.04 eV, or 22% of r²SCAN+rVV10's value. RPBE, without dispersion, has the same sign as r²SCAN+rVV10."}, {"quantity": "segregation energy to the sixth atomic layer", "definition": "As for the value before, at this site.", "eV": {"r²SCAN+rVV10": -0.02, "HSE06-D3(BJ)": -0.01, "rev-vdW-DF2": -0.02, "RPBE": -0.03}, "agreement": "The slab's 3 methods with dispersion agree on the sign, and span 0.01 eV."}], "notes": ["HSE06-D3(BJ)'s exact exchange is on VASP's coarser grid (PRECFOCK = Fast). ", "Much of that should cancel here, but HSE06-D3(BJ)'s values are less sure."], "states": {"about": "All of these are r²SCAN+rVV10's, unless a key names another method. An atom's number is its place in the cell, and a bonded neighbour is any atom within about 1.3 times the sum of the covalent radii, which at a saddle can be a mere contact. A slab's gap and edges are those of the whole thin slab at its k-points, surface states and underside included, so they aren't the material's own. Those points omit Γ, so they can overstate even the slab's gap, and serve only to compare states. The dipole is the whole cell's, and is positive where its positive end is on top. Bader's charges are left out where their basins were doubtful, and on a slab with covalent bonds between like atoms, where their signs can mislead. Hirshfeld's are on another scale, and are usually several times smaller. ", "each": [{"state": "Pb in the top atomic layer", "formula": "PbSi₂₂₃H₄₈", "forms_relaxed_by_dft": 1, "bonded_neighbours_Å": {"Pb11": "H271 1.77, Si23 2.60, Si27 2.60, Si12 2.67"}, "hirshfeld_charges_e": {"Pb11": 0.16}, "gap_eV": {"r²SCAN+rVV10": 1.13, "HSE06-D3(BJ)": 1.55}, "band_edges_from_the_vacuum_eV": {"r²SCAN+rVV10": {"highest_filled": -4.88, "lowest_empty": -3.75}, "HSE06-D3(BJ)": {"highest_filled": -5.12, "lowest_empty": -3.57}}, "dipole_e_Å": 0.25, "positions_Å": "Pb11 8.10 7.46 25.23; Si12 10.76 7.46 24.97; Si23 7.52 5.49 23.63; Si27 7.52 9.42 23.64; H271 7.40 7.46 26.85"}, {"state": "Pb in the second atomic layer", "formula": "PbSi₂₂₃H₄₈", "forms_relaxed_by_dft": 1, "bonded_neighbours_Å": {"Pb23": "Si38 2.58, Si7 2.58, Si11 2.58, Si39 2.65"}, "hirshfeld_charges_e": {"Pb23": 0.08}, "gap_eV": {"r²SCAN+rVV10": 1.14, "HSE06-D3(BJ)": 1.55}, "band_edges_from_the_vacuum_eV": {"r²SCAN+rVV10": {"highest_filled": -4.87, "lowest_empty": -3.74}, "HSE06-D3(BJ)": {"highest_filled": -5.1, "lowest_empty": -3.55}}, "dipole_e_Å": 0.28, "positions_Å": "Si7 8.26 3.48 25.14; Si11 8.26 7.70 25.15; Pb23 7.36 5.59 23.98; Si38 5.41 5.59 22.29; Si39 9.30 5.59 22.17"}, {"state": "Pb in the third atomic layer (between the dimer rows)", "formula": "PbSi₂₂₃H₄₈", "forms_relaxed_by_dft": 1, "bonded_neighbours_Å": {"Pb38": "Si23 2.56, Si22 2.56, Si54 2.58, Si58 2.58"}, "hirshfeld_charges_e": {"Pb38": 0.09}, "gap_eV": {"r²SCAN+rVV10": 1.11, "HSE06-D3(BJ)": 1.52}, "band_edges_from_the_vacuum_eV": {"r²SCAN+rVV10": {"highest_filled": -4.86, "lowest_empty": -3.74}, "HSE06-D3(BJ)": {"highest_filled": -5.08, "lowest_empty": -3.56}}, "dipole_e_Å": 0.25, "positions_Å": "Si22 3.45 5.59 23.87; Si23 7.73 5.59 23.87; Pb38 5.59 5.59 22.48; Si54 5.59 3.58 20.86; Si58 5.59 7.60 20.86"}, {"state": "Pb in the third atomic layer (under a dimer row)", "formula": "PbSi₂₂₃H₄₈", "forms_relaxed_by_dft": 1, "bonded_neighbours_Å": {"Pb39": "Si55 2.54, Si59 2.54, Si23 2.59, Si24 2.59"}, "hirshfeld_charges_e": {"Pb39": 0.09}, "gap_eV": {"r²SCAN+rVV10": 1.11, "HSE06-D3(BJ)": 1.52}, "band_edges_from_the_vacuum_eV": {"r²SCAN+rVV10": {"highest_filled": -4.88, "lowest_empty": -3.77}, "HSE06-D3(BJ)": {"highest_filled": -5.11, "lowest_empty": -3.59}}, "dipole_e_Å": 0.24, "positions_Å": "Si23 7.38 5.60 23.94; Si24 11.26 5.59 23.95; Pb39 9.32 5.59 22.22; Si55 9.32 3.58 20.67; Si59 9.32 7.61 20.67"}, {"state": "Pb in the fourth atomic layer (between the dimer rows)", "formula": "PbSi₂₂₃H₄₈", "forms_relaxed_by_dft": 1, "bonded_neighbours_Å": {"Pb58": "Si42 2.57, Si38 2.57, Si75 2.57, Si74 2.57"}, "hirshfeld_charges_e": {"Pb58": 0.09}, "gap_eV": {"r²SCAN+rVV10": 1.11, "HSE06-D3(BJ)": 1.52}, "band_edges_from_the_vacuum_eV": {"r²SCAN+rVV10": {"highest_filled": -4.86, "lowest_empty": -3.75}, "HSE06-D3(BJ)": {"highest_filled": -5.09, "lowest_empty": -3.57}}, "dipole_e_Å": 0.25, "positions_Å": "Si38 5.59 5.42 22.57; Si42 5.59 9.50 22.57; Pb58 5.59 7.46 21.01; Si74 3.62 7.46 19.36; Si75 7.56 7.46 19.36"}, {"state": "Pb in the fourth atomic layer (under a dimer row)", "formula": "PbSi₂₂₃H₄₈", "forms_relaxed_by_dft": 1, "bonded_neighbours_Å": {"Pb59": "Si76 2.53, Si75 2.53, Si39 2.53, Si43 2.53"}, "hirshfeld_charges_e": {"Pb59": 0.07}, "gap_eV": {"r²SCAN+rVV10": 1.11, "HSE06-D3(BJ)": 1.52}, "band_edges_from_the_vacuum_eV": {"r²SCAN+rVV10": {"highest_filled": -4.87, "lowest_empty": -3.76}, "HSE06-D3(BJ)": {"highest_filled": -5.09, "lowest_empty": -3.57}}, "dipole_e_Å": 0.24, "positions_Å": "Si39 9.32 5.42 22.30; Si43 9.32 9.49 22.30; Pb59 9.32 7.46 20.79; Si75 7.23 7.46 19.37; Si76 11.41 7.46 19.37"}, {"state": "Pb in the sixth atomic layer", "formula": "PbSi₂₂₃H₄₈", "forms_relaxed_by_dft": 1, "bonded_neighbours_Å": {"Pb87": "Si102 2.54, Si75 2.55, Si71 2.55, Si103 2.55"}, "hirshfeld_charges_e": {"Pb87": 0.08}, "gap_eV": {"r²SCAN+rVV10": 1.09, "HSE06-D3(BJ)": 1.49}, "band_edges_from_the_vacuum_eV": {"r²SCAN+rVV10": {"highest_filled": -4.84, "lowest_empty": -3.75}, "HSE06-D3(BJ)": {"highest_filled": -5.06, "lowest_empty": -3.57}}, "dipole_e_Å": 0.26, "positions_Å": "Si71 7.41 3.56 19.64; Si75 7.41 7.63 19.64; Pb87 7.42 5.59 18.11; Si102 5.42 5.59 16.55; Si103 9.49 5.59 16.61"}, {"state": "Pb in the ninth atomic layer", "formula": "PbSi₂₂₃H₄₈", "forms_relaxed_by_dft": 1, "bonded_neighbours_Å": {"Pb139": "Si122 2.54, Si151 2.54, Si155 2.54, Si123 2.55"}, "hirshfeld_charges_e": {"Pb139": 0.08}, "gap_eV": {"r²SCAN+rVV10": 1.07, "HSE06-D3(BJ)": 1.48}, "band_edges_from_the_vacuum_eV": {"r²SCAN+rVV10": {"highest_filled": -4.83, "lowest_empty": -3.75}, "HSE06-D3(BJ)": {"highest_filled": -5.04, "lowest_empty": -3.56}}, "dipole_e_Å": 0.27, "positions_Å": "Si122 5.42 7.46 15.45; Si123 9.50 7.46 15.50; Pb139 7.47 7.46 13.96; Si151 7.46 5.43 12.42; Si155 7.46 9.49 12.42"}]}, "run_times": ["r²SCAN+rVV10 relaxation in VASP, with the learned potential PET-MAD choosing the steps, 8 runs (272 atoms): 1,477 to 3,552 s each on 32 vCPUs (AMD EPYC, Intel Xeon).", "r²SCAN+rVV10 single point in VASP, after a rough start in RPBE, 8 runs (272 atoms): 1,093 to 1,817 s each on 32 vCPUs (AMD EPYC, Intel Xeon).", "rev-vdW-DF2 single point in VASP, after a rough start in RPBE, 8 runs (272 atoms): 729 to 1,247 s each on 32 vCPUs (AMD EPYC, Intel Xeon).", "RPBE single point in VASP, after a rough start in RPBE, 8 runs (272 atoms): 419 to 787 s each on 32 vCPUs (AMD EPYC, Intel Xeon).", "HSE06-D3(BJ) single point in VASP, after a rough start in RPBE, 8 runs (272 atoms): 6,829 to 15,037 s each on 32 vCPUs (AMD EPYC, Intel Xeon)."]}